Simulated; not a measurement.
{"formula": "PdPtAgIn", "space_group": "F-43m", "property": "optical response and colour of a metal", "method": {"name": "r²SCAN", "program": "dft", "known_error": "In our tests on 21 metals, its reflectance near 633 nm missed the measured one by 4 percentage points in the median, but by 19 to 28 in copper, TiN and AuAl₂, and in an earlier test by 38 in VN."}, "notes": ["The spectrum is that of independent particles, without local fields or spin–orbit coupling. The free electrons' damping isn't calculated, but taken as 0.1 eV. The transitions between bands are smeared by 0.1 eV, and their lifetimes, which would smooth peaks and dips, are left out.", "A reflectance is a flat surface's at normal incidence, and the colour is that of its mirror reflection in daylight. They and ε are means over polarisations. The film is free-standing and has that mean ε, and the sunlight is AM1.5G. The sphere is far smaller than the wavelength, and a value for a range is a mean over photon energy.", "r²SCAN puts the filled d bands of Ag too high, so any transitions from them begin too low, in a true metal by some tenths of an eV.", "The lowest plasmon is taken as the first energy at which ε₁ rises through zero with an ε₂ under 2, or under 5 if that zero is sharp."], "values": {"unscreened_plasma_energy_of_free_electrons_eV": 7.23, "lowest_plasmon_eV": null, "interband_onset_eV": null, "reflectance_percent": {"450 nm": 49, "550 nm": 57, "633 nm": 61, "650 nm": 62}, "permittivity_at_633_nm": {"ε1": -7.3, "ε2": 11}, "interband_ε2": {"0.5 eV": 62, "0.75 eV": 16, "1 eV": 6.9, "1.25 eV": 5.6, "1.5 eV": 8.4, "2 eV": 10, "3 eV": 7.3, "5 eV": 5.5}, "plasmonic_quality_−ε1/ε2_at_633_nm": 0.65, "colour_CIELAB": {"L*": 80, "a*": 0, "b*": 8, "C*": 8}, "sunlight_absorbed_by_an_opaque_piece_percent": 30, "daylight_through_a_10_nm_film_percent": 38, "absorption_of_a_small_sphere_in_water_um2_per_um3": {"400 to 700 nm": 28, "700 to 1350 nm": 5.1}, "mean_interband_ε2_from_800_to_2500_nm": 15}, "structure": {"cell": {"a": 6.441}, "sites": [["Pd", "4a", 0, 0, 0], ["Pt", "4b", 0.5, 0.5, 0.5], ["Ag", "4c", 0.25, 0.25, 0.25], ["In", "4d", 0.75, 0.75, 0.75]], "relaxed_in": "r²SCAN", "starting_structure": "a calculated one from the Alexandria database"}, "ground_state": {"method": "r²SCAN", "program": "dft", "energy_above_hull_meV_per_atom": 28, "magnetic_order": "none"}, "notes_on_the_results": {"notes": ["The mean ε₁ first rises through zero at 3.69 eV, but with an ε₂ of 6.2 that is too damped to count as a plasmon. The mean ε has no plasmon up to 24 eV.", "Up to 8 eV, the mean ε₂ of the transitions between bands has local peaks of 11 at 1.8 eV and 7.5 at 4.3 eV. It is already over 1 at 0.3 eV, the lowest energy that is looked at, so no onset is given.", "The absorption of a small sphere of it in water has no strong, clear peak between 0.5 and 5 eV, but rises to 75 μm² per μm³ by 5 eV. The sphere's plasmon needs ε₁ near −3.5 and a small ε₂."]}, "run_times": {"this_property": ["r²SCAN single point with independent-particle optics (4 atoms, 1,024 k-points, 67 bands, k·p interpolation between the k-points): 39 s on 4 vCPUs (Intel Xeon)."]}}